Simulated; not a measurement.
{"formula": "CoSb3", "space_group": "Im-3", "property": "Mössbauer parameters", "of": {"nucleus": "121Sb"}, "method": {"name": "r²SCAN", "program": "dft", "known_error": "In our tests its isomer shifts missed 16 measured ones by 0.5 mm/s on average, and its quadrupole couplings missed 83 measured ones of various elements, three of them Sb's, by 10% in the median."}, "notes": ["The parameters are for atoms at rest. Velocities are for the γ ray of 37.13 keV. The coupling is eQVzz, for the ground level's tabulated quadrupole moment Q of −543 mb (Stone, IAEA, INDC(NDS)-0833, 2021).", "The isomer shift is against InSb, from the density at the nucleus by a straight line that is fitted to the measured shifts of 16 sites. In our tests that line put InSb itself at +0.47 mm/s, and not at zero. How well it ranks similar crystals hasn't been tested.", "Spin–orbit coupling is left out, which can move the gradients at and beside Sb. In our tests it moved some heavy elements' by next to nothing, and Bi's in Bi₂Se₃ by over half."], "caution": "The crystal's structure or ground state is in some doubt; see the notes after the results.", "structure": {"cell": {"a": 9.056}, "sites": [["Co", "8c", 0.25, 0.25, 0.25], ["Sb", "24g", 0, 0.1586, 0.334]], "relaxed_in": "r²SCAN", "starting_structure": "a measured one from the Crystallography Open Database"}, "values": {"sites": {"Sb": {"isomer_shift_mm_per_s": -0.62, "quadrupole_coupling_mm_per_s": 7.53, "Vzz_1e21_V_per_m2": -17.2, "asymmetry": 0.64, "Vzz_axis": "along ⟨100⟩"}}}, "ground_state": {"method": "r²SCAN", "program": "dft", "energy_above_hull_meV_per_atom": 0, "magnetic_order": "none"}, "notes_on_the_results": {"notes": ["By Löwdin's projections, Sb's valence shell holds 1.71 s and 3.31 p electrons, of which the p orbital along the axis of Vzz holds 1.20 electrons, and the two across it 1.05 each on average. These counts move charge from anions to cations, so they compare only between sites with like neighbours, and to about 0.03 electron. In our tests an imbalance of under 0.2 electron followed the gradient poorly. In a few test crystals an s electron was worth about −19 mm/s of shift, and a p electron +1.", "The remaining notes are on the crystal's structure and ground state.", "In r²SCAN, a gap as narrow as this crystal's is often half the real one, or less."]}, "run_times": {"this_property": ["r²SCAN single point with electric field gradients (16 atoms, 5×5×5 k-mesh): 17 s on 4 vCPUs (Intel Xeon).", "r²SCAN single point (16 atoms, 5×5×5 k-mesh): 23 s on 4 vCPUs (Intel Xeon).", "Together these used 2.7 vCPU-minutes."]}}